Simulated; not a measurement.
{"formula": "FeNiB2", "space_group": "Amm2", "property": "magnetic ground state among collinear orders", "method": {"name": "r²SCAN", "program": "dft", "known_error": "On metals of V to Ni other than oxides and halides in our tests, it told rightly whether a magnet has a net moment or is an antiferromagnet in 82 of 96, made strong magnets' net moments 14% too large on average, and gave moments to 13 of 22 that have no magnetic order. Its competing phases and elements may have used one too. Put on one zero, their energies agreed within 0.13 meV per atom in nine of ten, but about one magnetic run in fifty ended in another state."}, "notes": ["The moments are spins alone, and a site's is that within a sphere whose radius is about 0.4 of its atom's shortest bond.", "A label such as B1 counts that element's sites, in the structure's order.", "Plain r²SCAN's moments in the antiferromagnetic metals that we tested were about right where the measured ones are large, but 1 to 2 μB too high where those are about 2 μB or less. Plain r²SCAN also gives moments, small or large, to many metals that have no magnetic order."], "caution": "Some of these results are doubtful; see the notes after them.", "values": {"magnetic_order": "antiferromagnetic", "kind_of_order_is_decided_in_this_method": true, "net_moment_μB_per_formula_unit": 0.0, "site_moments_μB": {"Fe": [1.8, -1.8], "Ni": [0.04, -0.04], "B1": [0.03, -0.03]}, "list_of_orders": [{"order": "the ground state's order (spins opposed in half of the Fe–Fe pairs at 2.91 Å, none at 2.96 Å and 1/4 at 3.94 Å)", "energy_meV_per_magnetic_atom": -7.5}, {"order": "parallel spins", "energy_meV_per_magnetic_atom": 0}, {"order": "spins opposed in all of the Fe–Fe pairs at 2.91 Å, none at 2.96 Å and half at 3.94 Å", "energy_meV_per_magnetic_atom": 3.7}, {"order": "spins opposed in none of the Fe–Fe pairs at 2.91 Å, none at 2.96 Å and all at 3.94 Å", "energy_meV_per_magnetic_atom": 14.9}]}, "structure": {"cell": {"a": 2.964, "b": 2.92, "c": 7.361}, "sites": [["Fe", "2a", 0, 0, 0], ["Ni", "2b", 0.5, 0, 0.2866], ["B", "2a", 0, 0, 0.7138], ["B", "2b", 0.5, 0, 0.5736]], "relaxed_in": "r²SCAN", "starting_structure": "a calculated one from the Open Quantum Materials Database"}, "ground_state": {"method": "r²SCAN", "program": "dft", "energy_above_hull_meV_per_atom": 0}, "notes_on_the_results": {"notes": ["By their coarse meshes of k-points, the list's energies can be several meV off.", "Spins are opposed in half of the Fe–Fe pairs at 2.92 Å and in none at 2.96 Å. The spins form (011) layers 2.7 Å apart, two up and two down.", "This is the lowest state found from 14 collinear starts. The list's distances and energies, per Fe, are from rougher runs with fewer k-points, on the structure relaxed from parallel spins. With the two compared states relaxed and with the full k-points, this state lies 11.4 meV per Fe below parallel spins. The list leaves out further states, from +24 up.", "In its magnetic order, a distortion shifts atoms by up to 0.01 Å, which is averaged out in the structure that is given."]}}